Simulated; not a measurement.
{"series": "H2* → 2 H* on δ-Ni₂Si(100)", "what_changes": "the layer that covers the face", "about": "These values are gathered from the members' own records, and the series may have further members that aren't given here. A pair of members is compared in the methods that have both. The methods disagree on it if two put it in opposite orders, each by more than any stated margin, and it's otherwise too close to tell if one is within that margin. Signs are counted likewise. A percentage is null where the mean size is within the margin. Agreement between methods doesn't show that they're right.", "quantities": [{"quantity": "the top above the free molecule, in eV", "methods_and_checks": ["Plane-wave PAW DFT. rev-vdW-DF2 made the structures and vibrations, from starts that learned potentials proposed, and r²SCAN+rVV10, optB88-vdW and RPBE are single points on those structures. optB88-vdW is close kin to rev-vdW-DF2, so their agreement shows little. RPBE has no dispersion, so it binds large fragments too weakly, to the slab and to each other. A star marks what is adsorbed. Energies are electronic, with no zero-point energy unless they say so. PET-MAD ran with D3 dispersion. A covered cell keeps its whole layer, and no barrier to getting through that is counted. Against 15 barriers of small molecules on Ru, Rh, Ir and NiAl, derived from measurements (three are those of functionals that match molecular beams, one of them RPBE), the mean absolute error was 0.41 eV (46% of the mean size) in rev-vdW-DF2, 0.50 (55%) in r²SCAN+rVV10, 0.35 (39%) in optB88-vdW and 0.16 (18%) in RPBE. On average rev-vdW-DF2 put the 7 from the gas 0.56 eV (77%) too low, the 5 splittings on the surface 0.29 eV (31%) too low and the 3 recombinations 0.28 eV (22%) too high. In rev-vdW-DF2, 29 differences between them of over 0.2 eV (0.87 on average) were 58% off, and 86% had the right sign. So rev-vdW-DF2 missed our pass mark (0.2 eV and 25%, with differences under 50% off and 85% right in sign). RPBE met it. Trends between faces are barely tested. No measured case had a halogen, a precursor or a large ligand, or was on Mo or a silicide. That check is of clean faces. Among spectators only two values were checked, water's binding among O on Ru and CO's barrier to burning among O on Rh (with 0.44 of a layer, against the measured 0.5), and the mean absolute error was 0.18 eV (20% of the mean size) in rev-vdW-DF2, 0.33 (37%) in r²SCAN+rVV10, 0.18 (21%) in optB88-vdW and 0.27 (30%) in RPBE. These are too few for a pass."], "members": [{"member": "none", "rev-vdW-DF2": -0.14, "r²SCAN+rVV10": -0.32, "optB88-vdW": -0.04, "RPBE": 0.1}, {"member": "PF3*, 3 in the cell, or 2.9 a nm²", "rev-vdW-DF2": -0.21, "r²SCAN+rVV10": -0.39, "optB88-vdW": -0.11, "RPBE": 0.14}, {"member": "Cl*, 6 in the cell, or 5.7 a nm²", "note": "Its own record lists doubts.", "rev-vdW-DF2": -0.1, "r²SCAN+rVV10": -0.3, "optB88-vdW": 0.0, "RPBE": 0.18}, {"member": "SiCl*, 6 in the cell, or 5.7 a nm²", "rev-vdW-DF2": -0.15, "r²SCAN+rVV10": -0.28, "optB88-vdW": -0.06, "RPBE": 0.18}, {"member": "H*, 12 in the cell, or 11.5 a nm²", "rev-vdW-DF2": 0.27, "r²SCAN+rVV10": 0.12, "optB88-vdW": 0.41, "RPBE": 0.6}, {"member": "Si*, 14 in the cell, or 13.4 a nm²", "note": "Its own record lists doubts.", "rev-vdW-DF2": 0.67, "r²SCAN+rVV10": 0.58, "optB88-vdW": 0.76, "RPBE": 0.85}], "agreement": {"margin": 0.05, "all methods but RPBE": {"on_each_member's_sign": {"agree": 4, "disagree": 0, "too_close_to_tell": 2}, "on_each_pair's_order": {"agree": 11, "disagree": 0, "too_close_to_tell": 4}}, "all methods": {"on_each_member's_sign": {"agree": 2, "disagree": 4}, "on_each_pair's_order": {"agree": 9, "disagree": 0, "too_close_to_tell": 6}}, "r²SCAN+rVV10 against rev-vdW-DF2": {"on_each_member's_sign": {"agree": 6, "disagree": 0}, "on_each_pair's_order": {"agree": 12, "disagree": 0, "too_close_to_tell": 3}, "mean_difference": -0.155, "mean_absolute_difference_as_percent_of_the_mean_size": 60.4, "mean_absolute_difference_in_changes_between_members_as_percent_of_their_mean_size": 12.8}, "optB88-vdW against rev-vdW-DF2": {"on_each_member's_sign": {"agree": 4, "disagree": 0, "too_close_to_tell": 2}, "on_each_pair's_order": {"agree": 11, "disagree": 0, "too_close_to_tell": 4}, "mean_difference": 0.103, "mean_absolute_difference_as_percent_of_the_mean_size": 40.3, "mean_absolute_difference_in_changes_between_members_as_percent_of_their_mean_size": 4.9}, "RPBE against rev-vdW-DF2": {"on_each_member's_sign": {"agree": 2, "disagree": 4}, "on_each_pair's_order": {"agree": 9, "disagree": 0, "too_close_to_tell": 6}, "mean_difference": 0.285, "mean_absolute_difference_as_percent_of_the_mean_size": 111.0, "mean_absolute_difference_in_changes_between_members_as_percent_of_their_mean_size": 20.5}}}]}